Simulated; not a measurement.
{"formula": "Ba(OCN)I", "space_group": "Pnma", "property": "refractive index and optical absorption", "method": {"name": "r²SCAN with spin–orbit coupling, by independent particles, with the shift that would give HSE06's gap without the coupling, and without excitons, local fields or phonons", "program": "dft", "known_error": "In our tests it missed 15 measured gaps of compounds of Tl, Pb or Bi by 0.4 eV on average, mostly too low, and eight refractive indices were 4% too high."}, "notes": ["Each transition is smeared by 0.1 eV, which limits how well an onset is placed.", "Local fields, which are strong in a molecule or a molecular ion, would lower the index most along its bonds, and can halve the birefringence, though they hardly changed a carbonate's.", "The remaining notes are on the crystal's structure and ground state.", "The gap in r²SCAN is typically 20 to 30% too narrow, by our tests.", "With spin–orbit coupling a gap in r²SCAN is usually too narrow, so it needn't be nearer the real one than the gap without."], "structure": {"cell": {"a": 8.58, "b": 4.652, "c": 11.952}, "sites": [["Ba", "4c", 0.2375, 0.25, 0.1517], ["C", "4c", 0.1174, 0.25, 0.4489], ["O", "4c", 0.069, 0.25, 0.3538], ["N", "4c", 0.1627, 0.25, 0.5427], ["I", "4c", 0.0904, 0.25, 0.8567]], "relaxed_in": "r²SCAN", "starting_structure": "a calculated one from the Open Quantum Materials Database"}, "values": {"refractive_index_at_long_wavelengths": 1.86, "electronic_permittivity": 3.45, "refractive_index_at_589_nm": 1.9, "refractive_index_at_589_nm_by_polarisation": {"along a": 1.84, "along b": 1.84, "along c": 2.01}, "birefringence_at_long_wavelengths": 0.161, "birefringence_at_589_nm": 0.17, "abbe_number": 30, "onset_of_direct_absorption_at_1_per_μm_eV": 5.5, "onset_above_band_gap_eV": 0.13, "onset_of_direct_absorption_at_10_per_μm_eV": 5.79, "direct_absorption_at_589_nm_per_μm": 0, "efficiency_of_an_ideal_solar_cell_0.5_μm_thick_by_direct_absorption_percent": 0.0}, "ground_state": {"method": "r²SCAN", "program": "dft", "energy_above_hull_meV_per_atom": 45, "magnetic_order": "none"}, "notes_on_the_results": {"notes": ["Every transition is moved up by 0.56 eV, which without the coupling would make the least direct gap 5.67 eV, as in HSE06. The coupling narrows r²SCAN's least direct gap by 0.30 eV, to 4.80 eV, which the shift makes 5.36 eV. The band gap is taken as 5.36 eV too, since the change in r²SCAN's would leave the one in HSE06 at 5.37 eV, above that direct gap.", "Some polarisation reaches 1 per μm at 5.46 eV, and at 5.60 eV all of them do, a spread of 0.14 eV. By axis, it is first reached at 5.60 eV along a, 5.46 eV along b and 5.59 eV along c.", "Up to 12 eV, the mean ε₂, smoothed, has a peak of 5.8 at 7.1 eV.", "Without the coupling, by the same functional and shift, absorption would reach 1 per μm at 5.74 eV, which is 0.08 eV above its band gap of 5.66 eV; the spread between polarisations would be 0.20 eV; the index at 589 nm would be 1.90; the Abbe number would be 30.8; a film's efficiency would be 0.0%.", "The onsets share the error of HSE06's gap. In our tests on crystals other than halides to which it gave 4 to 6 eV, HSE06 missed 14 measured band gaps by 0.4 eV on average, nearly always too narrow, and 28 edges of absorption by as much, either way."]}, "run_times": {"this_property": ["r²SCAN single point (20 atoms, 24 k-points): 14 s on 4 vCPUs (AMD EPYC).", "HSE06 single point with band energies (20 atoms, 18 k-points, bands at 8 k-points): 38 s on 16 vCPUs (AMD EPYC).", "r²SCAN+SOC single point with band energies (20 atoms, 24 k-points, with a search for the band edges over many further k-points): 27 s on 16 vCPUs (AMD EPYC).", "r²SCAN+SOC single point with independent-particle optics (20 atoms, 54 k-points, 1,458-point k-mesh for the optics, 216 empty bands): 1.8 h on 32 vCPUs (AMD EPYC).", "r²SCAN single point with independent-particle optics (20 atoms, 54 k-points, 1,458-point k-mesh for the optics, 108 empty bands): 4.5 min on 16 vCPUs (AMD EPYC).", "r²SCAN single point with independent-particle optics (20 atoms, 36 k-points, 108 empty bands): 11 min on 4 vCPUs (AMD EPYC).", "Together these used 59 vCPU-hours."]}}